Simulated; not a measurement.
{"material": "amorphous Al₆₅Si₃₅ oxynitride with 20% N", "family": "silicate glasses and oxynitrides", "design": {"base": "Si", "second": "Al", "second_percent": 65, "third": null, "third_percent": 0, "fourth": null, "fourth_percent": 0, "nitrogen": 20}, "nominal_atomic_percent": {"Al": 25.77, "N": 12.07, "O": 48.29, "Si": 13.87}, "method": "One cell of this glass, which learned potentials quenched from the melt and DFT then relaxed. One cell's values scatter about the glass's. Springs kept the hot anions from pairing. So fast a quench leaves more disorder than a real glass has, and the composition may really crystallise or unmix. VASP then calculated the cells in r²SCAN+rVV10 at one k-point, without spin. A learned potential proposes how the ions follow a strain or a field, and directions in which it slides are pinned. That can leave one cell's modulus a fifth too high. The moduli are Voigt's averages, an upper bound. Neighbours are counted within 1.32 times the cation's usual distance to its three nearest anions, and their means are over the cations. The mean bond length averages each kind of bond's median. The formation energy is from the elements' crystals and molecules, with no correction. The electrons' responses are plain r²SCAN's. The spectrum is of independent electrons on a finer mesh, with the empty bands raised by HSE06's shift. Tauc's line is fitted where α is 30,000 to 200,000 per cm, and no gap is given where it ends well below the cells' lowest transitions. The index is at 633 nm, from ε∞ in a finite field, with that spectrum's dispersion.", "check_against_measurements": {"summary": "Against measurements on dense films and bulk glasses of oxides and oxynitrides, this method's mean error, and its root-mean-square error in a change, were: density 1% low and 5% (45 cases); Young's modulus 18% low and 21% (29 cases); index 1% high and 3% (34 cases); dielectric constant κ 3% low and 37% (76 cases); Tauc gap 13% low and 23% (31 cases, and 1 with no value). Over amorphous materials of all sorts, they were 1% high and 2% for 50 bond lengths, and 1% high and 13% for 53 coordination numbers. No formation energy or thermal conductivity was compared.", "properties": {"density": {"bar": "met", "least_change_taken_as_resolved": "12%"}, "Young's modulus": {"bar": "missed, with an error in a change of 21% (23% among films), against a bar of 11% and 64% for predicting no change", "least_change_taken_as_resolved": "26%"}, "refractive index": {"bar": "missed, with an error in a change of 4.1% among films, against a bar of 3.5% and 19% for predicting no change", "least_change_taken_as_resolved": "7%"}, "dielectric constant κ": {"bar": "missed, with an error in a change of 37% (45% among films), against a bar of 15% and 90% for predicting no change", "least_change_taken_as_resolved": "45%"}, "Tauc gap": {"bar": "missed, with an error in a change of 23%, against a bar of 9% and 39% for predicting no change", "least_change_taken_as_resolved": "26%"}, "mean bond length": {"bar": "missed, with an error in a change of 2.7% among films, against a bar of 2% and 22% for predicting no change", "least_change_taken_as_resolved": "4%"}, "mean coordination number": {"bar": "missed, with an error in a change of 13% (15% among films), against a bar of 10% and 69% for predicting no change", "least_change_taken_as_resolved": "17%"}}}, "atoms_in_the_cell": {"Al": 27, "N": 13, "O": 49, "Si": 14}, "density_g_per_cm3": 3.116, "youngs_modulus_gpa": 157.885, "mean_coordination": 4.39, "mean_bond_length_angstrom": 1.787, "formation_energy_ev_per_atom": -2.695, "static_dielectric_constant": 8.856, "refractive_index": 1.747, "tauc_gap_ev": 5.669, "bulk_modulus_gpa": 103.957, "shear_modulus_gpa": 63.312, "electronic_dielectric_constant": 3.0, "hse06_gap_between_levels_at_gamma_ev": 4.941, "failures": [], "structure_from_the_learned_potential": {"cubic_cell_side_angstrom": 10.385, "positions_angstrom": {"Al": [[9.009, 7.165, 1.385], [4.286, 9.841, 6.659], [3.262, 4.817, 1.056], [7.632, 3.146, 7.568], [1.723, 10.287, 10.246], [9.791, 5.676, 9.073], [8.228, 9.219, 3.852], [4.394, 10.258, 0.31], [5.141, 2.774, 10.337], [1.342, 7.012, 0.838], [7.084, 9.768, 6.288], [2.838, 1.733, 8.473], [6.201, 8.512, 8.947], [0.726, 4.034, 7.606], [9.208, 9.009, 9.004], [7.686, 6.947, 4.572], [4.359, 4.012, 7.325], [7.369, 3.47, 4.038], [2.935, 5.0, 4.993], [9.608, 3.567, 2.512], [9.079, 10.281, 1.373], [2.188, 6.774, 7.313], [1.092, 10.034, 7.039], [3.164, 0.095, 3.028], [2.445, 2.092, 5.633], [4.163, 2.927, 3.127], [9.43, 7.769, 6.616]], "N": [[4.173, 2.851, 5.905], [10.28, 5.042, 3.408], [9.311, 2.82, 4.316], [5.802, 1.072, 0.639], [3.871, 8.68, 5.333], [0.363, 7.579, 2.325], [4.932, 9.944, 2.999], [1.923, 9.34, 3.695], [1.249, 8.282, 6.452], [5.892, 2.167, 3.545], [4.087, 4.648, 3.657], [1.996, 6.556, 4.571], [6.708, 8.619, 4.844]], "O": [[1.914, 2.795, 7.329], [2.999, 0.222, 1.277], [0.508, 9.854, 8.765], [10.349, 6.254, 0.229], [8.616, 1.167, 0.261], [9.218, 7.918, 4.895], [7.795, 6.512, 6.373], [9.034, 8.707, 0.429], [8.067, 5.87, 0.59], [9.667, 9.956, 3.112], [6.889, 1.9, 8.625], [3.275, 5.354, 6.717], [7.989, 7.554, 2.819], [1.068, 5.708, 8.153], [10.282, 3.739, 9.174], [5.595, 0.576, 5.918], [6.575, 6.874, 8.735], [8.239, 0.377, 5.181], [2.138, 5.875, 1.971], [7.336, 9.755, 9.43], [9.052, 2.243, 6.994], [5.765, 5.38, 1.782], [3.442, 7.635, 8.209], [2.787, 0.516, 6.874], [4.106, 3.234, 1.348], [5.726, 9.249, 7.48], [4.172, 2.921, 8.821], [6.779, 5.306, 4.181], [1.666, 3.63, 4.88], [0.151, 2.814, 1.336], [2.299, 8.262, 0.073], [6.908, 2.933, 5.76], [0.59, 10.09, 1.232], [9.456, 7.314, 8.372], [3.421, 0.196, 9.244], [7.869, 3.809, 2.255], [8.297, 4.803, 8.241], [8.593, 9.279, 7.255], [6.027, 4.599, 7.46], [7.517, 10.381, 2.441], [1.52, 1.692, 9.754], [4.965, 7.203, 3.407], [6.516, 3.802, 10.331], [4.905, 8.589, 10.203], [10.158, 4.644, 6.257], [3.819, 6.105, 10.379], [3.027, 1.68, 3.808], [2.068, 4.128, 0.023], [0.506, 0.9, 5.801]], "Si": [[7.074, 4.753, 1.08], [7.113, 5.815, 7.683], [0.058, 4.093, 4.801], [0.877, 3.095, 10.331], [5.547, 2.087, 5.344], [5.149, 8.641, 4.16], [3.648, 7.558, 9.785], [2.242, 8.23, 4.977], [5.361, 5.66, 3.315], [9.352, 1.516, 5.579], [0.643, 9.211, 2.662], [7.226, 0.948, 9.886], [1.045, 6.266, 3.216], [6.074, 0.707, 2.473]]}}, "structure_relaxed_by_dft": {"cubic_cell_side_angstrom": 10.362, "positions_angstrom": {"Al": [[8.999, 7.152, 1.378], [4.274, 9.81, 6.675], [3.246, 4.807, 1.046], [7.616, 3.143, 7.545], [1.722, 10.262, 10.221], [9.764, 5.663, 9.068], [8.212, 9.203, 3.847], [4.388, 10.235, 0.303], [5.119, 2.77, 10.312], [1.356, 6.997, 0.84], [7.073, 9.745, 6.287], [2.828, 1.729, 8.442], [6.202, 8.486, 8.945], [0.656, 3.985, 7.581], [9.197, 8.987, 8.99], [7.677, 6.935, 4.56], [4.35, 4.003, 7.314], [7.349, 3.473, 4.029], [2.93, 4.989, 4.997], [9.58, 3.546, 2.497], [9.067, 10.27, 1.374], [2.168, 6.738, 7.306], [1.076, 10.016, 7.026], [3.149, 0.101, 3.015], [2.421, 2.078, 5.618], [4.146, 2.928, 3.126], [9.446, 7.756, 6.601]], "N": [[4.156, 2.841, 5.895], [10.249, 5.029, 3.38], [9.289, 2.803, 4.292], [5.796, 1.074, 0.635], [3.868, 8.652, 5.338], [0.367, 7.566, 2.322], [4.917, 9.926, 2.991], [1.924, 9.321, 3.693], [1.231, 8.256, 6.445], [5.878, 2.162, 3.54], [4.08, 4.648, 3.654], [1.984, 6.539, 4.573], [6.696, 8.601, 4.837]], "O": [[1.887, 2.785, 7.311], [2.997, 0.229, 1.266], [0.51, 9.832, 8.754], [10.34, 6.244, 0.234], [8.603, 1.184, 0.268], [9.209, 7.906, 4.882], [7.779, 6.5, 6.355], [9.019, 8.694, 0.433], [8.063, 5.855, 0.576], [9.649, 9.944, 3.114], [6.884, 1.884, 8.587], [3.28, 5.345, 6.714], [7.979, 7.537, 2.809], [1.043, 5.66, 8.121], [10.232, 3.713, 9.177], [5.581, 0.564, 5.908], [6.552, 6.848, 8.726], [8.219, 0.38, 5.175], [2.14, 5.857, 1.974], [7.335, 9.734, 9.414], [9.063, 2.266, 6.978], [5.756, 5.379, 1.767], [3.418, 7.632, 8.182], [2.769, 0.509, 6.851], [4.101, 3.234, 1.351], [5.723, 9.23, 7.484], [4.159, 2.916, 8.799], [6.767, 5.302, 4.167], [1.658, 3.626, 4.867], [0.172, 2.775, 1.354], [2.296, 8.262, 0.077], [6.905, 2.921, 5.745], [0.591, 10.08, 1.231], [9.427, 7.295, 8.359], [3.43, 0.193, 9.206], [7.84, 3.791, 2.24], [8.288, 4.79, 8.223], [8.592, 9.268, 7.237], [6.023, 4.578, 7.435], [7.503, 0.0, 2.439], [1.522, 1.677, 9.726], [4.949, 7.203, 3.381], [6.497, 3.793, 10.288], [4.9, 8.566, 10.186], [10.105, 4.644, 6.221], [3.801, 6.094, 10.346], [3.014, 1.681, 3.803], [2.059, 4.114, 0.017], [0.514, 0.902, 5.772]], "Si": [[7.059, 4.742, 1.062], [7.103, 5.8, 7.664], [0.051, 4.087, 4.773], [0.873, 3.071, 10.313], [5.532, 2.077, 5.338], [5.139, 8.63, 4.157], [3.638, 7.55, 9.756], [2.239, 8.211, 4.975], [5.346, 5.66, 3.3], [9.335, 1.519, 5.558], [0.645, 9.197, 2.659], [7.218, 0.952, 9.862], [1.043, 6.252, 3.211], [6.057, 0.708, 2.47]]}}, "run_times": ["melt and quench on the learned potential PET-MAD-S 1.6, 6 runs (101 to 103 atoms): 6,941 to 7,217 s each on 4 vCPUs (AMD EPYC).", "r²SCAN+rVV10 relaxation in VASP, 6 runs (101 to 103 atoms): 163 to 253 s each on 16 vCPUs (AMD EPYC, Intel Xeon).", "r²SCAN response to a field in VASP, 4 runs (101 to 103 atoms): 486 to 743 s each on 16 vCPUs (AMD EPYC, Intel Xeon).", "r²SCAN+rVV10 force constants in VASP, 4 runs (101 to 103 atoms): 448 to 539 s each on 16 vCPUs (AMD EPYC, Intel Xeon).", "r²SCAN+rVV10 elastic constants in VASP, 6 runs (101 to 103 atoms): 481 to 776 s each on 16 vCPUs (AMD EPYC, Intel Xeon).", "HSE06 levels in VASP, 4 runs (101 to 103 atoms): 79 to 143 s each on 16 vCPUs (AMD EPYC, Intel Xeon).", "r²SCAN optical spectrum in VASP, 4 runs (101 to 103 atoms): 279 to 535 s each on 16 vCPUs (AMD EPYC, Intel Xeon)."]}